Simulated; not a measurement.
{"formula": "W2MoSe4S2", "space_group": "P3m1", "property": "band gap under pressure", "method": {"name": "r²SCAN+rVV10, from cells of slightly less and more volume with the shape and atoms relaxed, at 0 K", "program": "dft", "known_error": "In our tests of r²SCAN on nine mostly stiff crystals without moments, the gap's dE/d ln V was on average 1.0 eV from the measured one and its dE/dP 7 meV per GPa, though a soft crystal's error per GPa can be many times that."}, "notes": ["Its molecules, chains or layers are only weakly bound to one another, so the modulus, and any slope per GPa, is rough.", "The slopes leave out spin–orbit coupling, which can change them.", "The remaining notes are on the crystal's structure and ground state.", "With spin–orbit coupling a gap in r²SCAN+rVV10 is usually too narrow, so it needn't be nearer the real one than the gap without."], "caution": "Some of these results are doubtful; see the notes after them.", "values": {"gap_slope_with_pressure_meV_per_GPa": null, "gap_slope_with_log_volume_eV": null, "least_direct_gap_slope_with_log_volume_eV": -1.47, "hydrostatic_bulk_modulus_GPa": 35.4}, "structure": {"cell": {"a": 3.254, "c": 19.983}, "sites": [["W", "1a", 0, 0, 0], ["W", "1a", 0, 0, 0.3498], ["Mo", "1b", "1/3", "2/3", 0.6695], ["Se", "1a", 0, 0, 0.5856], ["Se", "1a", 0, 0, 0.7533], ["Se", "1b", "1/3", "2/3", 0.0842], ["Se", "1b", "1/3", "2/3", 0.9158], ["S", "1b", "1/3", "2/3", 0.273], ["S", "1b", "1/3", "2/3", 0.4266]], "relaxed_in": "r²SCAN+rVV10", "starting_structure": "a calculated one from the Alexandria database"}, "ground_state": {"method": "r²SCAN+rVV10", "program": "dft", "energy_above_hull_meV_per_atom": 21, "band_gap_eV": 0.8, "band_gap_with_spin_orbit_eV": 0.62, "magnetic_order": "none"}, "notes_on_the_results": {"notes": ["With 2% less and more volume (steps of 0.02 in ln V), and the shape and atoms relaxed, the pressure changes by +0.82 and −0.60 GPa, which is a bulk modulus of 35.4 GPa. Each 1% of volume changes a by 0.11% and c by 0.77%.", "The r²SCAN+rVV10 gap changes by −19 meV when squeezed and by +9 meV when stretched. Those make no single slope. The squeezed side alone gives a dE/d ln V of 0.95 eV and the stretched side 0.44, and neither counts as a result.", "The least direct gap changes by +29 meV when squeezed and by −30 meV when stretched, so its dE/d ln V is −1.47 eV and its dE/dP is 41.6 meV per GPa.", "Its elastic constants didn't settle whether the structure is mechanically stable, and these results are for it with its symmetry kept.", "The remaining notes are on the crystal's structure and ground state.", "At its size, the gap in r²SCAN+rVV10 is typically 20 to 40% too narrow, by our tests, and can be under half the real one."]}, "run_times": {"this_property": ["r²SCAN+rVV10 relaxation in a fixed cell, 7 runs (9 atoms, 288 k-points): from 8 s (1 step) to 17 s (5 steps) on 16 vCPUs (AMD EPYC), summing to 90 s.", "r²SCAN+rVV10 single point with band energies, 3 runs (9 atoms, bands at 28 k-points): from 17 s (144 k-points) to 19 s (200 k-points) on 4 vCPUs (AMD EPYC), summing to 54 s.", "Together these used 28 vCPU-minutes."]}}